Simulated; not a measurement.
{"formula": "Ni(BF4)F", "space_group": "C2/c", "property": "orbital make-up of the electronic states", "method": {"name": "r²SCAN+U (U = 2.4 eV on Ni), with Löwdin's projections of the states", "program": "our DFT code", "known_error": "In our tests on eleven compounds of Cr to Ni, VASP's U, which acts on other orbitals than our DFT code's, gave the d states 1 to 9 points more of the valence edge, in one made the lowest empty state another band's, and moved the d states' centre up by up to 0.4 eV and the anion's p down by up to 0.6 in the five where those were compared, while another choice of orbitals often changes a share by 10 to 60% of itself."}, "notes": ["Our DFT code projects the states on free atoms' orbitals, made orthogonal by Löwdin's method, and our own script averages over energy, so counts and shares are approximate.", "A shell's centre is the mean energy of the middle 80% of its filled states, over all its element's atoms, and its marks are the means around their 10% and 90% points. Its count includes its share of the bonds, so a formally empty shell has one too.", "What a shell has below the lowest energy that is counted, as in the 2s bands of N, O and F, is left out, so its count can be short.", "Energies are from the valence-band top, and states are counted down to −12 eV. A shell may have gaps between its marks, so its centre is a mean and needn't be a level. Weight in a distant band can pull a mark far out, and the centre too.", "The U lowers the filled states of the shell that it acts on and raises the empty ones, so these figures depend on its size.", "The shares of the highest filled and the lowest empty state are means over any states that are degenerate with them. Those within 0.3 eV can differ, since a flatter band nearby can outweigh that state.", "The rest of the states lies in shells that aren't named, such as most elements' outer s, or in no orbital, as between the atoms. Most metals' empty p shells aren't projected on, so their neighbours' counts and shares take in part of that weight.", "The remaining notes are on the crystal's structure and ground state.", "In our tests on five chlorides and bromides, the gap in r²SCAN with a U was up to 1.5 eV too narrow. We have tested no fluoride, whose gap may be several eV too narrow.", "r²SCAN+U can choose the wrong magnetic order, or give one to a crystal that really has none."], "values": {"filled_shells": {"Ni 3d": {"electrons_per_atom": 8.1, "centre_eV": -2.05, "lower_mark_eV": -4.8, "upper_mark_eV": -0.4}, "B 2p": {"electrons_per_atom": 0.8, "centre_eV": -6.73, "lower_mark_eV": -7.3, "upper_mark_eV": -4.6}, "F 2p": {"electrons_per_atom": 5.6, "centre_eV": -4.01, "lower_mark_eV": -7.3, "upper_mark_eV": -1.6}}, "shares_within_0.3_eV_of_the_valence_band_top_percent": {"Ni 3d": 54, "F 2p": 45, "the rest": 1}, "shares_within_0.3_eV_of_the_conduction_band_bottom_percent": {"Ni 3d": 93, "F 2p": 4, "B 2p": 1, "the rest": 2}, "shares_of_the_highest_filled_state_percent": {"Ni 3d": 51, "F 2p": 47, "the rest": 2}, "shares_of_the_lowest_empty_state_percent": {"Ni 3d": 93, "F 2p": 4, "B 2p": 1, "the rest": 2}}, "structure": {"cell": {"a": 7.348, "b": 7.046, "c": 7.194, "beta": 119.56}, "sites": [["Ni", "4a", 0, 0, 0], ["B", "4e", 0, 0.3945, 0.25], ["F", "4e", 0, 0.9109, 0.25], ["F", "8f", 0.0101, 0.2806, 0.4151], ["F", "8f", 0.177, 0.4895, 0.8315]], "relaxed_in": "r²SCAN+U (U = 2.4 eV on Ni)", "starting_structure": "a calculated one from the Alexandria database"}, "ground_state": {"method": "r²SCAN+U", "program": "our DFT code", "energy_above_hull_meV_per_atom": 0, "magnetic_order": "antiferromagnetic"}, "run_times": {"this_property": ["Our DFT code, r²SCAN+U single point with density of states (14 atoms, 6×6×6 k-mesh, 12×12×12 k-mesh for the density of states, spin-polarised): 2.5 min on 16 vCPUs (AMD EPYC)."]}}